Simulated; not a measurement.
{"material": "amorphous Al₇₀Ta₂₄Ti₆ oxide", "family": "amorphous high-κ oxides", "design": {"base": "Al", "second": "Ti", "second_percent": 6, "third": "Ta", "third_percent": 24, "fourth": null, "fourth_percent": 0, "nitrogen": 0}, "nominal_atomic_percent": {"Al": 25.27, "O": 63.9, "Ta": 8.66, "Ti": 2.17}, "method": "One cell of this glass, which learned potentials quenched from the melt and DFT then relaxed. One cell's values scatter about the glass's. Springs kept the hot anions from pairing. So fast a quench leaves more disorder than a real glass has, and the composition may really crystallise or unmix. VASP then calculated the cells in r²SCAN+rVV10 at one k-point, without spin. A learned potential proposes how the ions follow a strain or a field, and directions in which it slides are pinned. That can leave one cell's modulus a fifth too high. The moduli are Voigt's averages, an upper bound. Neighbours are counted within 1.32 times the cation's usual distance to its three nearest anions, and their means are over the cations. The mean bond length averages each kind of bond's median. The formation energy is from the elements' crystals and molecules, with no correction. The electrons' responses are plain r²SCAN's. The spectrum is of independent electrons on a finer mesh, with the empty bands raised by HSE06's shift. Tauc's line is fitted where α is 30,000 to 200,000 per cm, and no gap is given where it ends well below the cells' lowest transitions. The index is at 633 nm, from ε∞ in a finite field, with that spectrum's dispersion.", "check_against_measurements": {"summary": "Against measurements on dense films and bulk glasses of oxides and oxynitrides, this method's mean error, and its root-mean-square error in a change, were: density 1% low and 5% (45 cases); Young's modulus 18% low and 21% (29 cases); index 1% high and 3% (34 cases); dielectric constant κ 3% low and 37% (76 cases); Tauc gap 13% low and 23% (31 cases, and 1 with no value). Over amorphous materials of all sorts, they were 1% high and 2% for 50 bond lengths, and 1% high and 13% for 53 coordination numbers. No formation energy or thermal conductivity was compared.", "properties": {"density": {"bar": "met", "least_change_taken_as_resolved": "12%"}, "Young's modulus": {"bar": "missed, with an error in a change of 21% (23% among films), against a bar of 11% and 64% for predicting no change", "least_change_taken_as_resolved": "26%"}, "refractive index": {"bar": "missed, with an error in a change of 4.1% among films, against a bar of 3.5% and 19% for predicting no change", "least_change_taken_as_resolved": "7%"}, "dielectric constant κ": {"bar": "missed, with an error in a change of 37% (45% among films), against a bar of 15% and 90% for predicting no change", "least_change_taken_as_resolved": "57%"}, "Tauc gap": {"bar": "missed, with an error in a change of 23%, against a bar of 9% and 39% for predicting no change", "least_change_taken_as_resolved": "26%"}, "mean bond length": {"bar": "missed, with an error in a change of 2.7% among films, against a bar of 2% and 22% for predicting no change", "least_change_taken_as_resolved": "4%"}, "mean coordination number": {"bar": "missed, with an error in a change of 13% (15% among films), against a bar of 10% and 69% for predicting no change", "least_change_taken_as_resolved": "17%"}}}, "atoms_in_the_cell": {"Al": 25, "O": 64, "Ta": 9, "Ti": 2}, "density_g_per_cm3": 4.832, "youngs_modulus_gpa": 122.942, "mean_coordination": 4.944, "mean_bond_length_angstrom": 1.874, "formation_energy_ev_per_atom": -3.152, "static_dielectric_constant": 12.981, "refractive_index": 1.847, "tauc_gap_ev": 4.699, "bulk_modulus_gpa": 100.911, "shear_modulus_gpa": 47.397, "electronic_dielectric_constant": 3.32, "hse06_gap_between_levels_at_gamma_ev": 4.878, "failures": [], "structure_from_the_learned_potential": {"cubic_cell_side_angstrom": 10.56, "positions_angstrom": {"Al": [[2.85, 8.074, 4.043], [8.544, 9.97, 10.128], [5.002, 9.052, 2.724], [0.47, 3.866, 6.501], [6.118, 1.719, 2.669], [7.314, 2.145, 10.065], [0.693, 4.627, 4.002], [7.091, 4.801, 1.474], [7.534, 1.079, 5.327], [8.669, 0.947, 2.153], [0.279, 8.854, 7.846], [3.066, 4.634, 0.318], [6.363, 4.296, 4.358], [4.828, 5.926, 2.507], [2.306, 7.116, 8.874], [10.015, 5.862, 1.316], [1.795, 10.223, 10.053], [0.821, 6.777, 6.211], [4.564, 8.321, 7.536], [9.618, 9.08, 4.824], [7.752, 7.11, 3.425], [6.808, 9.011, 5.182], [3.515, 3.412, 3.452], [9.435, 7.256, 9.58], [8.841, 4.406, 9.29]], "O": [[9.25, 8.157, 3.311], [6.81, 2.795, 5.343], [6.463, 3.548, 2.653], [10.398, 10.42, 3.714], [2.339, 4.271, 4.581], [1.352, 9.971, 1.163], [8.437, 0.947, 9.291], [2.129, 2.337, 2.747], [8.431, 5.828, 2.112], [6.553, 8.602, 3.452], [5.625, 1.499, 9.782], [8.744, 7.316, 7.843], [0.981, 2.36, 7.238], [5.908, 8.061, 6.4], [6.771, 2.783, 8.214], [5.945, 0.114, 5.43], [3.323, 0.425, 10.231], [7.951, 7.441, 5.249], [4.082, 1.721, 7.035], [6.391, 5.894, 3.402], [7.623, 1.114, 3.548], [2.437, 6.889, 5.303], [1.649, 3.597, 0.309], [10.168, 1.923, 2.092], [0.725, 6.988, 8.0], [5.255, 0.229, 1.918], [7.88, 7.298, 10.454], [0.702, 0.997, 9.695], [9.125, 10.051, 1.26], [2.769, 6.218, 10.252], [7.348, 1.553, 1.165], [7.552, 3.917, 10.536], [5.767, 6.0, 0.913], [3.511, 6.877, 7.532], [5.964, 6.901, 8.496], [7.621, 5.056, 8.13], [9.772, 8.981, 9.336], [4.751, 4.419, 7.188], [8.279, 9.973, 5.483], [0.08, 3.023, 4.727], [9.559, 3.856, 7.544], [4.707, 8.926, 9.186], [8.653, 1.78, 6.598], [0.492, 5.076, 2.406], [4.6, 1.981, 3.834], [2.145, 0.935, 5.038], [4.019, 3.664, 9.725], [0.16, 8.388, 6.01], [3.72, 9.622, 6.629], [0.035, 5.401, 5.463], [9.782, 2.949, 9.823], [4.939, 8.57, 1.005], [10.449, 7.519, 0.837], [1.843, 8.907, 8.908], [10.494, 10.508, 7.382], [9.819, 5.586, 10.092], [3.754, 4.56, 2.025], [4.08, 7.37, 3.051], [7.312, 5.078, 5.724], [3.81, 9.601, 4.007], [6.851, 9.511, 10.146], [1.335, 8.213, 3.272], [1.938, 4.79, 7.048], [4.612, 4.655, 4.579]], "Ta": [[0.874, 1.542, 3.822], [10.068, 1.582, 8.045], [5.021, 10.401, 10.556], [3.421, 5.294, 6.092], [4.846, 2.875, 8.303], [7.296, 6.627, 6.985], [0.116, 8.916, 2.065], [6.08, 7.584, 10.245], [4.015, 0.475, 5.481]], "Ti": [[7.77, 3.548, 6.819], [0.481, 2.365, 0.422]]}}, "structure_relaxed_by_dft": {"cubic_cell_side_angstrom": 10.556, "positions_angstrom": {"Al": [[2.854, 8.061, 4.043], [8.538, 9.966, 10.116], [5.001, 9.044, 2.732], [0.474, 3.863, 6.512], [6.105, 1.724, 2.672], [7.305, 2.145, 10.06], [0.697, 4.621, 4.011], [7.089, 4.798, 1.468], [7.527, 1.081, 5.327], [8.656, 0.945, 2.154], [0.27, 8.848, 7.838], [3.054, 4.646, 0.326], [6.363, 4.301, 4.356], [4.825, 5.902, 2.535], [2.306, 7.127, 8.873], [10.019, 5.854, 1.316], [1.804, 10.229, 10.043], [0.828, 6.78, 6.204], [4.586, 8.302, 7.539], [9.611, 9.072, 4.818], [7.755, 7.109, 3.411], [6.806, 9.015, 5.173], [3.502, 3.406, 3.454], [9.43, 7.255, 9.586], [8.844, 4.399, 9.284]], "O": [[9.253, 8.146, 3.3], [6.797, 2.801, 5.343], [6.451, 3.553, 2.652], [10.373, 10.409, 3.699], [2.34, 4.25, 4.608], [1.346, 9.999, 1.156], [8.433, 0.949, 9.286], [2.121, 2.353, 2.74], [8.432, 5.821, 2.102], [6.561, 8.601, 3.444], [5.62, 1.502, 9.781], [8.759, 7.326, 7.839], [0.989, 2.353, 7.237], [5.905, 8.05, 6.371], [6.77, 2.781, 8.221], [5.947, 0.113, 5.428], [3.335, 0.434, 10.218], [7.966, 7.447, 5.241], [4.081, 1.726, 7.02], [6.401, 5.9, 3.405], [7.612, 1.122, 3.548], [2.433, 6.883, 5.302], [1.637, 3.615, 0.301], [10.156, 1.919, 2.087], [0.734, 6.986, 7.989], [5.248, 0.224, 1.938], [7.868, 7.286, 10.448], [0.706, 1.0, 9.676], [9.109, 10.047, 1.253], [2.768, 6.233, 10.255], [7.333, 1.55, 1.166], [7.55, 3.915, 10.529], [5.754, 5.986, 0.923], [3.512, 6.872, 7.529], [5.974, 6.918, 8.469], [7.629, 5.056, 8.115], [9.765, 8.977, 9.337], [4.77, 4.409, 7.187], [8.278, 9.975, 5.474], [0.08, 3.02, 4.728], [9.56, 3.839, 7.561], [4.684, 8.893, 9.206], [8.641, 1.796, 6.588], [0.503, 5.08, 2.413], [4.589, 1.98, 3.842], [2.136, 0.92, 5.018], [4.029, 3.684, 9.74], [0.164, 8.388, 5.999], [3.737, 9.612, 6.643], [0.038, 5.396, 5.472], [9.771, 2.94, 9.83], [4.953, 8.566, 1.014], [10.442, 7.513, 0.833], [1.836, 8.909, 8.905], [10.467, 10.494, 7.37], [9.816, 5.584, 10.087], [3.74, 4.554, 2.027], [4.084, 7.363, 3.045], [7.321, 5.078, 5.713], [3.816, 9.589, 4.013], [6.843, 9.506, 10.117], [1.344, 8.224, 3.264], [1.941, 4.778, 7.061], [4.609, 4.677, 4.557]], "Ta": [[0.86, 1.541, 3.804], [10.067, 1.576, 8.044], [5.03, 10.387, 0.01], [3.428, 5.285, 6.108], [4.838, 2.858, 8.324], [7.314, 6.636, 6.968], [0.117, 8.921, 2.06], [6.064, 7.566, 10.242], [4.006, 0.47, 5.484]], "Ti": [[7.752, 3.553, 6.816], [0.484, 2.36, 0.418]]}}, "run_times": ["melt and quench on the learned potential PET-MAD-S 1.6 (with VASP's single points, to correct its pressure), 6 runs (97 to 100 atoms): 5,681 to 6,074 s each on 4 vCPUs (AMD EPYC).", "r²SCAN+rVV10 relaxation in VASP, 6 runs (97 to 100 atoms): 214 to 1,735 s each on 16 vCPUs (AMD EPYC, Intel Xeon).", "r²SCAN response to a field in VASP, 4 runs (99 to 100 atoms): 687 to 1,555 s each on 16 vCPUs (AMD EPYC).", "r²SCAN+rVV10 force constants in VASP, 4 runs (99 to 100 atoms): 428 to 479 s each on 16 vCPUs (AMD EPYC).", "r²SCAN+rVV10 elastic constants in VASP, 6 runs (97 to 100 atoms): 567 to 1,385 s each on 16 vCPUs (AMD EPYC, Intel Xeon).", "HSE06 levels in VASP, 4 runs (99 to 100 atoms): 114 to 187 s each on 16 vCPUs (AMD EPYC, Intel Xeon).", "r²SCAN optical spectrum in VASP, 4 runs (99 to 100 atoms): 353 to 473 s each on 16 vCPUs (AMD EPYC, Intel Xeon)."]}